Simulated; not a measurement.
{"formula": "C14H18Ag2I4N2", "space_group": "P-1", "property": "core-level shift in X-ray photoemission", "of": {"line": "I 3d", "reference": "PbI₂, in space group 164"}, "method": {"name": "r²SCAN without spin–orbit coupling, with a core electron taken out of one atom in a supercell of 80 atoms, and the valence electrons relaxed (ΔSCF). Our own script subtracts the reference crystal's result", "program": "VASP 6.6.1, with our DFT code and pydefect 0.10.1 for a charged supercell's images", "known_error": "Our only tests on halogens were five lines of Cl, Br and I in semiconductors without moments, whose shifts lay from 0.3 eV below rough measured ones to 1.7 above them."}, "notes": ["The hole leaves the supercell charged. The screening part includes a correction of +0.54 eV for its periodic images, with the electrons' permittivity of 3.2 to 3.8 that our DFT code gives in r²SCAN.", "Counted from the valence band's top, as the known error's measurements of such crystals are too, a shift tells as much of that top as of the atom's charge. Counted from the Fermi level, as most spectra are, the line would lie higher by up to that top's real distance from the conduction band. The top is r²SCAN's, whose error differs between kinds of state, so a small shift between two crystals with unlike tops may be the functional's.", "The reference is counted from its valence band's top, so the shift is higher than it would be from its Fermi level, by up to its gap. The reference's hole is corrected for its periodic images, and that is subtracted with it.", "The sites of I are numbered as the structure lists them, and a value without a site is the mean over its atoms.", "A positive shift is a higher binding energy than the reference's. The initial-state part is from the level's depth in the ground state, and the screening part is positive where the hole is screened less well than in the reference. Satellites, vibrations and surfaces are left out.", "The level's depth is from the crystal's own cell, and the screening part from two runs of the supercell with the same settings, with the hole and without. There the hole's atom is a species of its own, and the others may have softer PAW files.", "The reference was calculated at its measured structure.", "The remaining notes are on the crystal's structure and ground state.", "r²SCAN+rVV10 puts Cu's and Ag's filled d levels too high, so such a compound's gap is typically 0.6 to 1.1 eV too narrow, and can close.", "With spin–orbit coupling a gap in r²SCAN+rVV10 is usually too narrow, so it needn't be nearer the real one than the gap without."], "values": {"binding_energy_from_the_valence_band_top_eV": 617.87, "binding_energy_shift_eV": 0.17, "initial_state_part_eV": -0.28, "screening_part_eV": 0.46, "binding_energy_from_the_valence_band_top_by_site_eV": {"I1": 617.92, "I2": 617.82}, "binding_energy_shift_by_site_eV": {"I1": 0.22, "I2": 0.12}, "initial_state_part_by_site_eV": {"I1": -0.24, "I2": -0.33}, "screening_part_by_site_eV": {"I1": 0.46, "I2": 0.46}, "counted_from": "the valence band's top", "reference_counted_from": "the valence band's top"}, "structure": {"cell": {"a": 7.229, "b": 8.255, "c": 9.219, "alpha": 90.7, "beta": 92.15, "gamma": 107.62}, "sites": [["Ag", "2i", 0.2429, 0.0056, 0.0051], ["C", "2i", 0.1106, 0.3398, 0.2548], ["C", "2i", 0.1227, 0.3616, 0.4051], ["C", "2i", 0.2257, 0.4662, 0.1705], ["C", "2i", 0.2517, 0.5061, 0.4677], ["C", "2i", 0.3534, 0.6083, 0.2378], ["C", "2i", 0.4219, 0.9231, 0.4672], ["C", "2i", 0.4933, 0.2225, 0.5478], ["N", "2i", 0.3664, 0.6248, 0.3838], ["H", "2i", 0.0136, 0.2248, 0.2041], ["H", "2i", 0.0369, 0.2661, 0.4755], ["H", "2i", 0.2198, 0.4548, 0.0532], ["H", "2i", 0.2703, 0.5313, 0.5841], ["H", "2i", 0.2991, 0.8869, 0.5387], ["H", "2i", 0.3693, 0.9531, 0.3612], ["H", "2i", 0.3667, 0.1879, 0.6151], ["H", "2i", 0.4497, 0.7101, 0.1786], ["H", "2i", 0.451, 0.2578, 0.4408], ["I", "2i", 0.0525, 0.1764, 0.8066], ["I", "2i", 0.4096, 0.7737, 0.8593]], "relaxed_in": "r²SCAN+rVV10", "starting_structure": "a measured one from the Crystallography Open Database"}, "ground_state": {"method": "r²SCAN+rVV10", "program": "our DFT code", "energy_above_hull_meV_per_atom": 146, "magnetic_order": "none"}, "notes_on_the_results": {"notes": ["The binding energy is that of I 3d5/2, on a scale that puts PbI₂ at 617.7 eV, which we worked out from the spectra of Gouadria et al., 2024. That value is good only to about half an eV."]}, "run_times": {"this_property": ["Our DFT code, r²SCAN DFPT permittivity and Born charges with their ground state (40 atoms, 48 k-points, further k-points of its own for the field's response): 27 s on 16 vCPUs (AMD EPYC).", "Our DFT code, r²SCAN DFPT permittivity and Born charges with their ground state (3 atoms, 240 k-points, further k-points of its own for the field's response): 26 s on 4 vCPUs (AMD EPYC).", "pydefect, image-charge correction, 2 runs: 2 s each on 4 vCPUs (AMD EPYC).", "Its runs, timed or not, include those on its reference."]}}